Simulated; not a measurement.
{"formula": "Fr2MoCl6", "space_group": "Fm-3m", "property": "Bader charges", "method": {"name": "r²SCAN+U+rVV10 (U = 2.7 eV on Mo), with Bader's analysis of the density", "program": "our DFT code", "known_error": "In our tests on over 100 crystals, our DFT code's and VASP's mean charges of an element differed by 0.01 e in the median, and by about 0.3 e at most, in perchlorates, where our DFT code's match a calculation with all the electrons."}, "notes": ["A Bader charge is not an oxidation state: in a salt it's usually smaller, and in an alloy it also counts how the atoms share the space.", "Our own script averages the atoms' charges, and gives any maximum of the density on a bond between two like atoms of a non-metal or metalloid to those atoms.", "The values leave out spin–orbit coupling.", "The remaining notes are on the crystal's structure and ground state.", "Nearly all the compounds of Fr from which the hull is built are copies of like elements' compounds, so a missing competing phase is likelier than usual.", "r²SCAN+U+rVV10 can choose the wrong magnetic order, or give one to a crystal that really has none."], "caution": "The crystal's structure or ground state is in some doubt; see the notes after the results.", "values": {"mean_charges_e": {"Fr": 0.89, "Mo": 2.01, "Cl": -0.63}, "mean_basin_volumes_Å3": {"Fr": 39.3, "Mo": 12.3, "Cl": 30.7}}, "structure": {"cell": {"a": 10.351}, "sites": [["Fr", "8c", 0.25, 0.25, 0.25], ["Mo", "4a", 0, 0, 0], ["Cl", "24e", 0.2323, 0, 0]], "relaxed_in": "r²SCAN+U+rVV10 (U = 2.7 eV on Mo)", "starting_structure": "a guess, made by putting other elements into another crystal's structure, with its cell estimated from like compounds, by learned potentials and a fit to DFT's volumes"}, "ground_state": {"method": "r²SCAN+U+rVV10", "program": "our DFT code", "energy_above_hull_meV_per_atom": 0, "magnetic_order": "ferromagnetic", "kind_of_order_is_decided_in_this_method": false}, "notes_on_the_results": {"notes": ["The remaining notes are on the crystal's structure and ground state.", "The magnetic order is undecided, since the lowest states are too close to rank with confidence. The spins lie 7.3 Å or more apart and hardly couple, so they would be paramagnetic at all but the lowest temperatures.", "The gap depends on the order: in r²SCAN+U+rVV10 and on the same k-points, another state, with opposed spins and no net moment, has a gap that is 0.11 eV wider.", "The gap in r²SCAN+U+rVV10 may be too narrow, but a U on Mo or W can also open a gap in a crystal that is really a metal."]}, "run_times": {"this_property": ["Our DFT code, r²SCAN+U+rVV10 single point with Bader charges (9 atoms, 6×6×6 k-mesh, spin-polarised): 28 s on 16 vCPUs (Intel Xeon)."]}}